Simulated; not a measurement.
{"formula": "LaAg2Sn", "space_group": "Fm-3m", "property": "orbital make-up of the electronic states", "method": {"name": "r²SCAN, with Löwdin's projections of the states", "program": "our DFT code", "known_error": "In our tests on 61 crystals, our DFT code and VASP agreed within 0.05 eV on a centre and 1 point on a share nine times in ten, but another choice of orbitals often changes a share by 10 to 60% of itself, and typically moves a centre by 0.1 eV, or by 0.3 for an early metal's d and 0.7 for a metal's p."}, "notes": ["Our DFT code projects the states on free atoms' orbitals, made orthogonal by Löwdin's method, and our own script averages over energy, so counts and shares are approximate.", "A shell's centre is the mean energy of the middle 80% of its filled states, over all its element's atoms, and its marks are the means around their 10% and 90% points. Its count includes its share of the bonds, so a formally empty shell has one too.", "Energies are from the Fermi level, and states are counted down to −12 eV, or −17 for La 5d, Sn 5s and Sn 5p. A shell may have gaps between its marks, so its centre is a mean and needn't be a level. Weight in a distant band can pull a mark far out, and the centre too.", "Densities of states are of both spins, and are converged to about 5%, except beside narrow peaks and in dips. Those at the Fermi level are averaged over about 0.1 eV, so beside a steep edge they take in its tail.", "The rest of the states lies in shells that aren't named, such as most elements' outer s, or in no orbital, as between the atoms. Most metals' empty p shells aren't projected on, so their neighbours' counts and shares take in part of that weight.", "The d shell of La is wide enough to take in part of the neighbours' states, so its weight in the filled states and at the Fermi level can be too high.", "The f shell of La is empty in the free atom, so its count is mixed in from other states, and its weight in the filled states and at the Fermi level depends much on the projection.", "These states are calculated without spin–orbit coupling, which would split Sn 5p."], "values": {"filled_shells": {"La 5d": {"electrons_per_atom": 2.5, "centre_eV": -2.71, "lower_mark_eV": -6.5, "upper_mark_eV": -0.6}, "La 4f": {"electrons_per_atom": 0.2, "centre_eV": -2.22, "lower_mark_eV": -5.6, "upper_mark_eV": -0.1}, "Ag 4d": {"electrons_per_atom": 9.7, "centre_eV": -5.34, "lower_mark_eV": -5.8, "upper_mark_eV": -4.6}, "Sn 5s": {"electrons_per_atom": 1.5, "centre_eV": -7.67, "lower_mark_eV": -8.5, "upper_mark_eV": -3.4}, "Sn 5p": {"electrons_per_atom": 3.1, "centre_eV": -2.65, "lower_mark_eV": -5.6, "upper_mark_eV": -0.9}}, "states_at_the_fermi_level_per_eV_per_atom": 0.43, "mean_states_per_eV_per_atom_in_ranges_from_the_fermi_level": {"−1.5 to 0 eV": 0.37, "−0.3 to 0 eV": 0.35, "0 to 0.3 eV": 0.43, "0 to 1.5 eV": 0.51}, "shares_at_the_fermi_level_percent": {"La 5d": 34, "Sn 5p": 19, "La 4f": 11, "Sn 5s": 6, "Ag 4d": 4, "the rest": 25}, "states_at_the_fermi_level_per_eV_per_atom_of_its_element": {"La 5d": 0.58, "La 4f": 0.19, "Ag 4d": 0.038, "Sn 5s": 0.1, "Sn 5p": 0.33}}, "structure": {"cell": {"a": 7.204}, "sites": [["La", "4a", 0, 0, 0], ["Ag", "8c", 0.25, 0.25, 0.25], ["Sn", "4b", 0.5, 0.5, 0.5]], "relaxed_in": "r²SCAN", "starting_structure": "a calculated one from the Materials Project"}, "ground_state": {"method": "r²SCAN", "program": "our DFT code", "energy_above_hull_meV_per_atom": 129, "magnetic_order": "none"}, "notes_on_the_results": {"notes": ["Within 1.5 eV of the Fermi level the density of states, per eV and atom and averaged over about 0.1 eV, is highest (1.07) at the lower end of that range. Within 1.5 eV of the Fermi level it is lowest (0.21) at −0.45 eV."]}, "run_times": {"this_property": ["Our DFT code, r²SCAN single point with density of states (4 atoms, 9×9×9 k-mesh, 16×16×16 k-mesh for the density of states): 15 s on 4 vCPUs (AMD EPYC)."]}}